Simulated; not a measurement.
{"what": "The passage of one Sb atom through monolayer h-BN with a four-atom hole (one N and its three neighbours).", "series": ["Metals through monolayer h-BN with a four-atom hole (one N and its three neighbours) (the metal changes)", "Sb through openings in monolayer h-BN (the opening changes)"], "method": "Plane-wave PAW DFT in our DFT code, with a smooth cutoff about 510 eV, Gaussian smearing of 0.01 eV, a dipole correction and a search for lower electronic states at each minimum and top. Structures, and every value that names no other method, are from r²SCAN+rVV10 on Γ alone, at its own lattice constant. The values of HSE06+rVV10, rev-vdW-DF2, RPBE are single points at those structures, and not their own minima or saddles. HSE06's rVV10 has our DFT code's own fitted damping. RPBE has no dispersion. The periodic cell is neutral, with one guest, and the sheet free-standing, with no substrate, metal film or field. Energies are static, with no zero-point or thermal terms, and with collinear spin and no spin–orbit coupling.", "search": "The learned potential PET-MAD-S 1.6 proposed the structures: it dropped the atom on up to ten spots of each face (or of one, where they're alike) and put it at 16 random places in the sheet, all within 3.1 Å of the defect's middle, and relaxed 5 ways through, of which 1 had its minima relaxed in DFT. The minima and tops given here were then relaxed in r²SCAN+rVV10, with every atom free and the cell fixed, the tops by a climbing elastic band. The atom was also dropped into the widest channel in r²SCAN+rVV10 itself. The path is the lowest over all those hops, which may be joined through copies by symmetry. Hops that looked far lower than the highest weren't climbed. No path was tried on which the atom stays behind in place of one of the sheet's, so a lower route may exist.", "lab_check": "The barriers are unchecked, as we found no measured one for a metal's passage through a known opening. Against related measurements, mostly on supported sheets or bulk crystals, r²SCAN+rVV10 missed two of our marks. Taking a top under the free atom's energy plus 0.3 eV as passable, it gave 4 of 5 reported outcomes (3 of them inferred with DFT's help), but not the only one that was blocked, Au at bilayer silica. For K on graphene it gave a binding 46% (0.46 eV) stronger, and a height just over 7% lower, than those on graphite, against marks of 25% and 7%. It met our marks on 6 bond lengths in graphene's holes (1.2% off on average; 4 are EXAFS fits of N-doped carbon powders) and on adatoms' sites and magnetism (5 of 6 right, but not Co's site).", "known_errors": "The search can miss a lower path or minimum. A second one, with other random starts and twice the effort, moved 5 of 58 random cases' barriers by over 0.1 eV: one down by 0.4 eV (53%), and four up by 8 to 14%. Another learned potential led DFT to a barrier over 0.1 eV lower in 2 of 27 (by 4 to 5%), and to such a deeper minimum in 1 of 28 (by 7% of its binding). Cells about twice as large moved 10 barriers by 0.05 eV on average (1.5% of their mean, but 45% of the smallest), and their binding energies by up to 7%, though the cases that depend most on the k-mesh weren't among them. In 4 cases VASP, on the same structures, differed by up to 0.02 eV in the barrier (at most 8%) and up to 0.13 eV in the binding energy (29% of that one).", "definitions": "A minimum counts if the guest has pulled none of the sheet's atoms from its place and lies within 3.9 Å of the defect's axis, or else only where no other was found. A landing is the lowest such one that an atom dropped from that side relaxed into, which can lie within the sheet, or at which the proposed paths stopped at over 0.5 Å from the middle on that side, if the way from there has the same top. A barrier is the path's top over that landing, so it leaves out the energy to get away again afterwards. The binding energy is the free atom's and the empty sheet's, less that of the deepest minimum that counts, which needn't lie on the path. A height is over the sheet's middle plane, as that lies about the atom. The solid metal is rhombohedral Sb.", "doubts": ["Some of these results are doubtful; see the notes after them."], "empty_sheet": {"cell": "B33N35", "unstrained_lattice_constant_A": 2.499, "faces_are_alike": true, "widest_straight_channel_radius_to_the_nuclei_A": 2.3, "buckling_A": 0.0, "cell_moment_muB": {"r²SCAN+rVV10": 0.0, "HSE06+rVV10": 0.0, "rev-vdW-DF2": 0.0, "RPBE": 0.0}, "highest_filled_and_lowest_empty_level_from_the_upper_vacuum_eV": {"r²SCAN+rVV10": [-5.93, -3.62], "HSE06+rVV10": [-6.51, -3.04]}, "about": "This is the lowest form that was found from starts near the plain cut. One whose atoms have hopped to other sites could be lower.", "largest_move_as_the_opening_relaxed_A": 0.48}, "free_atom_moment_muB": {"r²SCAN+rVV10": 3.0, "HSE06+rVV10": 3.0, "rev-vdW-DF2": 3.0, "RPBE": 3.0}, "outcome": "In r²SCAN+rVV10 the cell's moment is 1 μB at the upper landing and 3 at the top, so the barrier assumes that the spin changes freely on the way. In r²SCAN+rVV10 the opening holds the atom 6.7 eV more tightly than the perfect sheet does, so getting away costs more than passing.", "energies": {"barrier_from_above_eV": {"r²SCAN+rVV10": 0.07, "HSE06+rVV10": 0.07, "rev-vdW-DF2": 0.11, "RPBE": 0.17}, "binding_energy_eV": {"r²SCAN+rVV10": 6.88, "HSE06+rVV10": 6.96, "rev-vdW-DF2": 5.8, "RPBE": 4.63}, "top_over_the_free_atom_eV": {"r²SCAN+rVV10": -6.8, "HSE06+rVV10": -6.9, "rev-vdW-DF2": -5.69, "RPBE": -4.46}, "deepest_minimum_over_the_solid_metal_eV": {"r²SCAN+rVV10": -4.08}, "top_over_the_solid_metal_eV": {"r²SCAN+rVV10": -4.01}, "deepest_minimum_over_an_adatom_on_the_perfect_sheet_eV": {"r²SCAN+rVV10": -6.71, "HSE06+rVV10": -6.79, "rev-vdW-DF2": -5.63, "RPBE": -4.75}, "top_over_an_adatom_on_the_perfect_sheet_eV": {"r²SCAN+rVV10": -6.64, "HSE06+rVV10": -6.72, "rev-vdW-DF2": -5.52, "RPBE": -4.58}}, "agreement": {"barrier_from_above": "The 4 functionals span 0.10 eV, and agree on the sign.", "binding_energy": "The 4 functionals span 2.33 eV (34% of r²SCAN+rVV10's value), and agree on the sign.", "top_over_the_free_atom": "The 4 functionals span 2.44 eV (36% of r²SCAN+rVV10's value), and agree on the sign."}, "landing_from_above": {"height_A": 0.63, "nearest_neighbours_A": {"N": [1.97, 2.08]}, "guest_hirshfeld_moment_muB": 0.01, "guest_bader_charge_e": 1.68, "largest_move_of_a_sheet_atom_A": 0.78, "cell_moment_muB": {"r²SCAN+rVV10": 1.0, "HSE06+rVV10": 1.0, "rev-vdW-DF2": 1.0, "RPBE": 1.0}, "highest_filled_and_lowest_empty_level_from_the_upper_vacuum_eV": {"r²SCAN+rVV10": [-5.8, -4.9], "HSE06+rVV10": [-6.31, -4.59]}}, "top_of_the_path": {"height_A": 0.26, "nearest_neighbours_A": {"N": [1.98, 2.04]}, "guest_hirshfeld_moment_muB": 0.12, "guest_bader_charge_e": 1.74, "largest_move_of_a_sheet_atom_A": 0.63, "cell_moment_muB": {"r²SCAN+rVV10": 3.0, "HSE06+rVV10": 1.0, "rev-vdW-DF2": 1.0, "RPBE": 1.0}, "highest_filled_and_lowest_empty_level_from_the_upper_vacuum_eV": {"r²SCAN+rVV10": [-5.87, -5.17], "HSE06+rVV10": [-6.28, -4.74]}, "energy_of_bending_the_sheet_alone_eV": 0.95}, "path": {"about": "From above to below, in r²SCAN+rVV10. Energies count from the landing from above, and the images' include the smearing's entropy.", "steps": [{"minimum_eV": 0.0, "height_A": 0.63, "nearest_neighbours_A": {"N": [1.97, 2.08]}}, {"hop": "climbed", "top_eV": 0.07, "images_height_A": [0.63, 0.61, 0.26, -0.18, -0.63], "images_eV": [0.0, 0.01, 0.07, 0.06, 0.0], "images_cell_moment_muB": [1.0, 1.0, 3.0, 3.0, 1.0]}, {"minimum_eV": 0.0, "height_A": -0.63, "nearest_neighbours_A": {"N": [1.97, 2.08]}}], "crosses_this_far_from_the_axis_A": 0.7, "higher_paths_tops_eV": [0.72]}, "structures": {"about": "Cartesian positions in Å, from r²SCAN+rVV10, of the guest and of 24 of the sheet's atoms about its way.", "cell": [[14.996, 0.0, 0.0], [-7.498, 12.987, 0.0], [0.0, 0.0, 14.0]], "empty": ["B -2.51 2.80 0.00", "N -1.40 1.83 0.00", "B 1.17 -3.57 0.00", "N 0.89 -2.13 0.00", "N 2.29 0.29 0.00", "B 0.00 2.41 0.00", "N 1.40 1.83 0.00", "N 0.00 4.07 0.00", "B 2.09 -1.20 0.00", "N 3.52 -2.03 0.00", "B 3.68 0.77 0.00", "N 4.93 0.02 0.00", "B 2.51 2.80 0.00", "N 3.78 2.18 0.00", "N 2.48 4.26 0.00", "B 4.88 -1.41 0.00", "N -3.52 -2.03 0.00", "B -3.68 0.77 0.00", "N -2.29 0.29 0.00", "N -3.78 2.18 0.00", "B -1.17 -3.57 0.00", "N 0.00 -4.37 0.00", "B -2.09 -1.20 0.00", "N -0.89 -2.12 0.00"], "landing_from_above": ["Sb 0.72 0.22 0.84", "B -2.55 2.90 -0.04", "N -1.30 2.29 0.22", "B 1.25 -3.53 0.15", "N 1.31 -2.10 0.26", "N 2.64 -0.11 0.56", "B -0.02 2.90 0.08", "N 1.18 2.15 0.19", "N -0.02 4.34 -0.04", "B 2.60 -1.53 0.31", "N 3.83 -2.21 0.12", "B 3.79 0.70 0.30", "N 5.04 -0.01 0.11", "B 2.47 2.84 0.13", "N 3.74 2.14 0.20", "N 2.48 4.29 0.03", "B 5.05 -1.46 0.06", "N -3.74 -2.15 -0.08", "B -3.76 0.75 -0.20", "N -2.58 -0.02 -0.29", "N -3.78 2.19 -0.15", "B -1.24 -3.61 0.20", "N 0.01 -4.30 0.13", "B -2.47 -1.41 0.02", "N -1.37 -2.21 0.40"], "top_of_the_path": ["Sb 0.64 0.25 0.35", "B -2.52 2.89 0.14", "N -1.26 2.30 0.40", "B 1.24 -3.56 -0.02", "N 1.30 -2.15 -0.06", "N 2.56 -0.09 0.09", "B -0.02 2.95 0.22", "N 1.20 2.20 0.18", "N -0.01 4.38 0.13", "B 2.56 -1.53 -0.03", "N 3.81 -2.21 -0.10", "B 3.76 0.71 0.03", "N 5.01 -0.01 -0.06", "B 2.48 2.87 0.09", "N 3.73 2.15 0.05", "N 2.49 4.32 0.06", "B 5.03 -1.46 -0.10", "N -3.75 -2.17 -0.02", "B -3.74 0.74 -0.11", "N -2.58 -0.05 -0.27", "N -3.76 2.17 -0.01", "B -1.24 -3.62 0.16", "N 0.00 -4.33 0.05", "B -2.47 -1.43 0.04", "N -1.36 -2.22 0.39"]}, "notes_on_the_results": {"doubts": ["The top is a crossing of two electronic states, and not a smooth saddle. Other functionals would put that crossing elsewhere, so their single points there are probably too low."]}, "run_times": ["relaxation with r²SCAN+rVV10 in our DFT code (2 atoms): 4 s on 8 vCPUs (AMD EPYC).", "starting structures, relaxed by the learned potential PET-MAD-S 1.6 (68 atoms): 63 s on 4 vCPUs (AMD EPYC).", "r²SCAN+rVV10 relaxations in our DFT code, with searches for lower electronic states, 22 runs (68 to 69 atoms): 26 to 330 s each on 16 vCPUs (AMD EPYC).", "a search for resting places and paths, by the learned potential PET-MAD-S 1.6 (69 atoms): 313 s on 8 vCPUs (AMD EPYC).", "r²SCAN+rVV10 climbing elastic band in our DFT code, with a search for lower electronic states at its top, 3 runs (69 atoms): 190 to 975 s each on 16 vCPUs (AMD EPYC).", "single points in our DFT code, with searches for lower electronic states, by r²SCAN+rVV10, rev-vdW-DF2, RPBE, 4 runs (1 to 69 atoms): 46 to 185 s each on 16 vCPUs (AMD EPYC).", "HSE06+rVV10 single point in our DFT code, started from r²SCAN+rVV10's, with searches for lower electronic states, 3 runs (68 to 69 atoms): 16 to 42 s each on one H200.", "single points in our DFT code, with searches for lower electronic states, by r²SCAN+rVV10 (68 atoms): 138 s on 16 vCPUs (AMD EPYC).", "HSE06+rVV10 single point in our DFT code, started from r²SCAN+rVV10's, with searches for lower electronic states (1 atoms): 23 s on one H100.", "r²SCAN+rVV10 relaxation of the solid metal in our DFT code (2 atoms): 12 s on 8 vCPUs (AMD EPYC)."]}